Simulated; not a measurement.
{"formula": "Sn2VBr6", "space_group": "P2_1/c", "property": "a calculation that gave no result", "of": {"calculation": "magnetocrystalline anisotropy", "settings": {"functional": "r2SCAN", "self-consistent": false}}, "method": {"name": "magnetocrystalline anisotropy, for the crystal as relaxed in r²SCAN+U+rVV10 (U = 1 eV on V)", "program": "dft"}, "notes": ["The remaining notes are on the crystal's structure and ground state.", "In our tests on five chlorides and bromides, the gap in r²SCAN with a U was up to 1.5 eV too narrow.", "r²SCAN+U+rVV10 can choose the wrong magnetic order, or give one to a crystal that really has none."], "caution": "The crystal's structure or ground state is in some doubt; see the notes after the results.", "structure": {"cell": {"a": 6.884, "b": 7.871, "c": 11.989, "beta": 123.94}, "sites": [["Sn", "4e", 0.3313, 0.147, 0.798], ["V", "2a", 0, 0, 0], ["Br", "4e", 0.1507, 0.0247, 0.255], ["Br", "4e", 0.2293, 0.7075, 0.0583], ["Br", "4e", 0.3642, 0.1758, 0.0434]], "relaxed_in": "r²SCAN+U+rVV10 (U = 1 eV on V)", "starting_structure": "a calculated one from the Alexandria database"}, "ground_state": {"method": "r²SCAN+U+rVV10", "program": "dft", "energy_above_hull_meV_per_atom": 9, "magnetic_order": "ferromagnetic", "kind_of_order_is_decided_in_this_method": false}, "notes_on_the_results": {"notes": ["The anisotropy is not settled, since second variation comes out unstable, and self-consistent runs alone aren't made for an order of so low a symmetry. The finest k-mesh has 24 points, with a smearing of 0.05 eV. An unstable response may be the method's fault, or the calculated collinear order may be no minimum.", "The remaining notes are on the crystal's structure and ground state.", "The magnetic order is undecided, since the lowest states are too close to rank with confidence.", "The gap depends on the order: in r²SCAN+U+rVV10 and on the same k-points, another state, with opposed spins and no net moment, has a gap that is 0.05 eV wider."]}, "run_times": {"this_calculation": ["r²SCAN single point with force-theorem magnetic anisotropy, stopped by an error, 3 runs (18 atoms, 24 k-points, spin-polarised): 68 to 71 s each on 16 vCPUs (Intel Xeon), summing to 3.5 min.", "r²SCAN single point (18 atoms, 24 k-points, spin-polarised): 80 s on 4 vCPUs (Intel Xeon).", "pymatgen, Ewald sums of magnetic dipoles: 1 s on 4 vCPUs (AMD EPYC).", "Together these used 61 vCPU-minutes."]}}